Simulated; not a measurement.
{"material": "amorphous SiO₂/largely crystalline HfO₂ with an oxide layer of 50% P and 50% Tc", "family": "dipole layers between amorphous silica and largely crystalline hafnia", "design": {"dopant": "P", "codopant": "Tc", "share": 50}, "added_cations_1e14_per_cm2": {"P": 3.63, "Tc": 3.63}, "method": "Learned potentials made this structure. NEP89 quenched the two films, and PET-MAD relaxed them, and then, with every mass set to 25 u, melted the middle of the stack at 5000 K, held it at 3200 K for 4.5 ps, cooled it to 1400 K in 9 ps and then to 100 K, and relaxed it. r²SCAN at 500 eV (PAW, Γ point, dipole correction) then relaxed it for up to 12 steps, towards 0.12 eV/Å. Atoms tagged 0 stayed where the potentials put them, and those tagged 2 moved as one body. The undoped stacks' and crystalline oxides' values were calculated beforehand in the DFT code, with the same PAW files. A threshold shift is the vacuum step of a blank, which is the same stack with a layer of HfO₂, less this stack's. In trials with P alone, no chain of bonds joined the silica to the hafnia in 3 of 16 cells. The shift of such a cell is that of two separate faces with the oxide between them, and not of a bonded gate stack. In trials with Tc alone, no chain of bonds joined the silica to the hafnia in 8 of 11 cells. The shift of such a cell is that of two separate faces with the oxide between them, and not of a bonded gate stack.", "check_against_measurements": "This method missed its check: for six elements, differences between mean shifts were 0.32 V off, where 0.25 was allowed and predicting no change gives 0.44. That supports a large change's direction, and not its size. The other quantities are unchecked. No measured shift was compared for P. No measured shift was compared for Tc.", "limits": "There is no silicon channel, gate metal or fixed charge, and the layer was put at the interface by hand. The potentials have no explicit long-range electrostatics. PET-MAD's energies favour large dipoles more than r²SCAN's do, so it probably exaggerates differences between layers. The slab's free faces can set its gap. The melt's height is fixed by an assumed volume for each oxide, which the added thickness mostly repeats.", "note": "This is one small glass. Its step scatters from glass to glass by 0.6 to 1.2 V, depending on the layer, so only the mean of many is a prediction. A state's shares are as the DFT code divides it among the atoms, and another division would give other shares.", "zero_of_the_shifts": "The blank only adds HfO₂ to HfO₂, which should shift nothing, yet its vacuum step lies 0.26 ± 0.05 V from that of the stack with no layer, for an unknown cause. So the zero of these shifts is unsure by about that much, and those from the blank were mostly more negative than the measured ones.", "left_out_of_the_mean_because": "the gap was under 0.2 eV", "r2SCAN": {"vacuum_step_hafnia_less_silica_eV": -3.088, "slab_gap_eV": 0.011, "highest_filled_state_shares": {"Si": 0.04, "O": 0.95, "Hf": 0.0, "P": 0.0, "Tc": 0.02}, "lowest_empty_state_shares": {"Si": 0.0, "O": 0.44, "Hf": 0.04, "P": 0.0, "Tc": 0.52}, "threshold_shift_V": 1.155, "largest_force_left_eV_per_angstrom": 1.556, "dopants": {"P": {"effective_coordination_number": 3.86, "oxygen_bond_angstrom": 1.549, "share_of_its_oxygens_on_Si": 0.2, "share_of_its_oxygens_on_Hf": 0.47}, "Tc": {"effective_coordination_number": 4.33, "oxygen_bond_angstrom": 1.767, "share_of_its_oxygens_on_Si": 0.0, "share_of_its_oxygens_on_Hf": 0.68}}, "Si_O_Si_bridges": 46, "oxygens_on_one_Si": 4, "O_O_bonds": 0}, "structure_from_the_learned_potentials": {"cell_angstrom": [10.5, 10.5, 31.0], "elements": "Si O O O O Si Si O O O Si O Si O O Si Si O Si Si O O O O O O O Si O O Si O O O O O O O Si O Si Si O O Si O Si O O O O Si O O O O Si O O O Si O O Si O O Si O O Si Si Si O Hf Hf O O O O O O O O Hf O Hf O O O O O Hf O Hf O Hf O O O O O Hf Hf O O Hf Hf O O O O O Hf Hf O O O O Hf Hf O O O O Hf Hf O O O O Hf Hf O O Hf Hf O Hf Hf O O O Hf O O O O O P O P O O Tc O O O O Tc O O O O O O O Tc P O P Tc O O O O O", "tags": "00000101101101110010101010110010110000110110010101101101111000011010010022122212111111222121212112212111221211122211112212211211122222211221221111111111111111111111111111111111", "positions_angstrom": [[2.89, 8.423, 5.595], [7.888, 6.806, 5.943], [8.286, 2.009, 6.921], [9.665, 8.575, 5.447], [4.387, 8.602, 5.019], [9.506, 1.327, 12.199], [6.776, 9.222, 8.476], [4.183, 3.357, 9.56], [0.66, 4.588, 12.875], [8.072, 8.752, 7.612], [0.151, 9.292, 11.766], [10.498, 4.979, 10.286], [1.938, 3.24, 6.662], [7.312, 10.494, 9.319], [8.348, 6.312, 10.669], [9.592, 6.157, 9.577], [1.843, 8.073, 8.136], [3.144, 2.26, 6.182], [8.219, 7.198, 12.014], [1.388, 6.0, 6.136], [6.208, 2.048, 10.352], [4.971, 0.527, 5.429], [4.088, 2.56, 18.647], [1.742, 9.541, 5.237], [10.283, 1.942, 10.91], [8.966, 5.626, 8.131], [10.474, 7.465, 9.498], [10.385, 3.626, 13.897], [0.643, 9.047, 7.594], [0.4, 2.81, 6.357], [0.536, 1.001, 9.825], [2.182, 4.626, 5.899], [4.155, 7.963, 11.512], [9.421, 2.537, 13.234], [7.006, 9.18, 5.184], [5.868, 2.868, 5.874], [1.496, 6.551, 7.668], [10.315, 5.756, 5.839], [2.584, 7.744, 11.131], [6.088, 8.226, 9.572], [8.16, 8.385, 6.018], [6.827, 0.623, 10.746], [8.03, 0.817, 11.784], [10.125, 0.452, 5.967], [8.85, 5.644, 6.508], [2.123, 1.405, 9.728], [0.329, 9.528, 6.057], [2.499, 8.219, 9.595], [4.987, 1.571, 7.933], [0.266, 9.985, 10.288], [2.156, 6.208, 11.386], [9.874, 1.693, 6.939], [1.597, 8.633, 12.074], [5.707, 10.12, 11.356], [2.157, 7.042, 5.159], [6.732, 7.824, 12.089], [5.624, 8.503, 11.125], [2.115, 3.664, 10.961], [9.403, 8.295, 12.026], [5.635, 9.435, 7.349], [4.702, 1.822, 6.34], [6.578, 3.609, 8.235], [3.113, 8.473, 7.212], [1.196, 4.91, 11.365], [10.358, 0.062, 12.752], [1.97, 3.516, 8.246], [2.619, 2.965, 9.623], [10.328, 1.296, 8.423], [8.047, 4.34, 6.043], [5.525, 2.657, 9.038], [7.188, 3.207, 6.765], [5.518, 9.542, 5.736], [3.461, 2.139, 24.153], [10.461, 0.668, 25.546], [1.437, 7.51, 20.525], [6.957, 2.138, 24.158], [5.206, 4.626, 25.923], [5.212, 7.067, 25.974], [0.347, 5.712, 17.25], [5.213, 9.875, 25.919], [4.226, 4.278, 20.272], [9.094, 1.7, 19.165], [5.202, 8.875, 22.224], [5.307, 7.531, 20.71], [10.437, 2.919, 17.091], [10.478, 4.819, 21.777], [10.458, 4.666, 23.966], [10.455, 7.39, 24.161], [10.466, 9.918, 23.962], [1.914, 8.945, 22.059], [1.714, 9.873, 25.917], [5.158, 2.347, 20.646], [3.458, 4.667, 23.968], [3.242, 5.186, 21.898], [10.459, 2.141, 24.16], [6.914, 4.961, 21.888], [5.209, 0.944, 22.261], [3.459, 7.388, 24.163], [8.707, 4.626, 25.922], [8.729, 3.374, 22.255], [6.963, 7.386, 24.155], [9.573, 4.331, 18.102], [8.747, 7.47, 20.729], [2.084, 5.209, 19.863], [1.713, 1.814, 25.97], [3.462, 0.668, 25.544], [2.447, 1.056, 18.638], [8.705, 7.07, 25.981], [10.334, 8.77, 20.664], [1.582, 7.993, 18.439], [8.135, 5.79, 17.988], [3.465, 9.912, 23.963], [6.959, 5.92, 25.55], [8.707, 3.256, 24.448], [6.733, 9.183, 20.208], [3.435, 7.148, 20.505], [1.511, 6.28, 22.155], [1.745, 3.76, 22.266], [6.958, 0.67, 25.549], [8.709, 8.506, 24.446], [8.332, 8.711, 22.302], [1.707, 4.622, 25.922], [8.713, 9.879, 25.914], [5.291, 3.51, 22.329], [0.304, 10.457, 21.685], [1.708, 8.504, 24.446], [8.748, 5.95, 22.168], [10.268, 8.295, 16.28], [10.307, 6.289, 20.183], [5.207, 1.819, 25.976], [5.208, 3.258, 24.448], [5.212, 8.504, 24.447], [1.703, 7.065, 25.976], [6.96, 9.916, 23.965], [10.454, 5.918, 25.551], [6.93, 10.287, 21.943], [1.83, 1.021, 22.359], [1.71, 3.256, 24.446], [3.456, 5.918, 25.553], [7.009, 3.585, 20.309], [8.707, 1.819, 25.975], [6.96, 4.664, 23.967], [3.405, 10.453, 22.003], [6.839, 1.226, 20.424], [6.972, 6.446, 20.458], [5.44, 1.272, 15.961], [8.861, 0.812, 21.739], [5.703, 4.992, 17.498], [6.955, 8.777, 18.687], [0.927, 2.828, 14.888], [7.115, 4.992, 17.107], [3.044, 4.856, 17.315], [3.849, 0.699, 20.176], [8.437, 2.32, 20.549], [8.363, 8.269, 18.699], [2.2, 7.266, 15.791], [1.745, 1.279, 16.737], [5.164, 6.078, 22.158], [5.316, 10.273, 16.656], [6.834, 10.046, 17.753], [1.66, 2.94, 18.922], [5.721, 7.92, 18.492], [7.335, 5.677, 15.641], [7.094, 4.197, 13.557], [7.882, 3.63, 17.129], [1.12, 0.377, 19.867], [0.967, 7.333, 16.914], [7.949, 5.129, 14.271], [8.371, 6.41, 13.468], [0.446, 1.855, 16.08], [3.003, 4.104, 18.784], [3.859, 10.216, 17.588], [9.74, 3.844, 20.085], [9.954, 0.849, 15.701], [5.267, 9.124, 15.46], [9.366, 4.584, 14.774]]}, "structure_after_r2SCAN": {"cell_angstrom": [10.5, 10.5, 31.0], "elements": "Si O O O O Si Si O O O Si O Si O O Si Si O Si Si O O O O O O O Si O O Si O O O O O O O Si O Si Si O O Si O Si O O O O Si O O O O Si O O O Si O O Si O O Si O O Si Si Si O Hf Hf O O O O O O O O Hf O Hf O O O O O Hf O Hf O Hf O O O O O Hf Hf O O Hf Hf O O O O O Hf Hf O O O O Hf Hf O O O O Hf Hf O O O O Hf Hf O O Hf Hf O Hf Hf O O O Hf O O O O O P O P O O Tc O O O O Tc O O O O O O O Tc P O P Tc O O O O O", "tags": "00000101101101110010101010110010110000110110010101101101111000011010010022122212111111222121212112212111221211122211112212211211122222211221221111111111111111111111111111111111", "positions_angstrom": [[2.89, 8.423, 5.595], [7.888, 6.806, 5.943], [8.286, 2.009, 6.921], [9.665, 8.575, 5.447], [4.387, 8.602, 5.019], [9.525, 1.383, 12.217], [6.776, 9.222, 8.476], [4.193, 3.381, 9.556], [0.529, 4.69, 12.755], [8.072, 8.752, 7.612], [0.147, 9.353, 11.77], [10.58, 5.038, 10.176], [1.938, 3.24, 6.662], [7.323, 10.494, 9.328], [8.366, 6.321, 10.64], [9.573, 6.147, 9.542], [1.843, 8.073, 8.136], [3.144, 2.26, 6.182], [8.229, 7.251, 11.953], [1.388, 6.0, 6.136], [6.194, 2.055, 10.357], [4.971, 0.527, 5.429], [4.771, 4.468, 18.768], [1.742, 9.541, 5.237], [10.316, 1.983, 10.933], [8.966, 5.626, 8.131], [10.452, 7.483, 9.477], [10.377, 3.753, 13.867], [0.643, 9.047, 7.594], [0.4, 2.81, 6.357], [0.55, 1.045, 9.82], [2.182, 4.626, 5.899], [4.145, 8.027, 11.52], [9.462, 2.558, 13.313], [7.006, 9.18, 5.184], [5.868, 2.868, 5.874], [1.496, 6.551, 7.668], [10.315, 5.756, 5.839], [2.581, 7.779, 11.153], [6.091, 8.238, 9.586], [8.16, 8.385, 6.018], [6.846, 0.644, 10.744], [8.045, 0.896, 11.787], [10.125, 0.452, 5.967], [8.85, 5.644, 6.508], [2.14, 1.423, 9.737], [0.329, 9.528, 6.057], [2.446, 8.222, 9.614], [4.987, 1.571, 7.933], [0.296, 10.032, 10.302], [2.188, 6.234, 11.386], [9.874, 1.693, 6.939], [1.56, 8.634, 12.098], [5.757, 10.129, 11.392], [2.157, 7.042, 5.159], [6.72, 7.789, 12.083], [5.63, 8.524, 11.133], [2.125, 3.687, 10.957], [9.347, 8.407, 11.901], [5.635, 9.435, 7.349], [4.702, 1.822, 6.34], [6.578, 3.609, 8.235], [3.113, 8.473, 7.212], [1.222, 4.95, 11.315], [10.352, 0.102, 12.789], [1.97, 3.516, 8.246], [2.636, 2.981, 9.616], [10.328, 1.296, 8.423], [8.047, 4.34, 6.043], [5.523, 2.661, 9.029], [7.188, 3.207, 6.765], [5.518, 9.542, 5.736], [4.19, 4.112, 24.299], [11.189, 2.641, 25.692], [2.136, 9.46, 20.58], [7.685, 4.111, 24.303], [5.934, 6.599, 26.068], [5.94, 9.04, 26.119], [1.257, 7.013, 17.445], [5.941, 11.848, 26.065], [4.822, 6.093, 20.448], [9.999, 3.648, 19.405], [5.958, 10.815, 22.325], [6.023, 9.438, 20.825], [11.042, 4.232, 16.942], [11.202, 6.809, 21.948], [11.186, 6.639, 24.111], [11.184, 9.363, 24.306], [11.194, 11.89, 24.107], [2.621, 10.886, 22.229], [2.442, 11.845, 26.062], [5.906, 4.263, 20.775], [4.186, 6.64, 24.113], [3.957, 7.118, 22.056], [11.187, 4.114, 24.305], [7.636, 6.893, 22.035], [5.936, 2.885, 22.392], [4.187, 9.36, 24.309], [9.435, 6.599, 26.067], [9.42, 5.35, 22.424], [7.691, 9.358, 24.3], [10.398, 5.564, 18.197], [9.464, 9.404, 20.887], [2.785, 7.115, 19.894], [2.441, 3.787, 26.115], [4.19, 2.641, 25.69], [3.198, 2.909, 18.753], [9.433, 9.043, 26.126], [11.04, 10.721, 20.765], [2.09, 9.581, 18.463], [9.185, 7.17, 17.698], [4.193, 11.885, 24.108], [7.688, 7.893, 25.696], [9.436, 5.229, 24.594], [7.608, 11.036, 20.313], [4.145, 9.082, 20.6], [2.255, 8.228, 22.24], [2.454, 5.716, 22.432], [7.686, 2.643, 25.694], [9.437, 10.479, 24.591], [9.09, 10.689, 22.461], [2.435, 6.595, 26.067], [9.441, 11.852, 26.059], [6.03, 5.446, 22.462], [1.041, 12.345, 21.876], [2.436, 10.476, 24.591], [9.458, 7.912, 22.34], [10.605, 9.35, 16.42], [11.032, 8.225, 20.389], [5.935, 3.792, 26.121], [5.936, 5.231, 24.594], [5.94, 10.477, 24.592], [2.431, 9.038, 26.121], [7.688, 11.889, 24.11], [11.182, 7.891, 25.697], [7.628, 12.184, 22.074], [2.54, 2.976, 22.506], [2.438, 5.229, 24.591], [4.184, 7.891, 25.698], [7.77, 5.479, 20.498], [9.435, 3.792, 26.121], [7.688, 6.636, 24.112], [4.1, 12.406, 22.12], [7.629, 3.127, 20.558], [7.699, 8.33, 20.59], [6.202, 2.874, 15.905], [9.611, 2.797, 21.971], [6.613, 6.687, 17.996], [7.725, 10.56, 18.792], [1.088, 3.166, 14.793], [7.891, 6.296, 17.348], [4.001, 6.807, 17.476], [4.643, 2.596, 20.303], [9.195, 4.234, 20.798], [9.063, 9.901, 18.78], [2.671, 8.831, 15.805], [2.315, 2.52, 16.938], [5.87, 8.007, 22.273], [6.071, 11.972, 16.769], [7.642, 11.786, 17.81], [2.281, 4.805, 18.727], [6.412, 9.805, 18.667], [7.811, 6.381, 15.709], [6.891, 4.621, 14.071], [8.455, 4.875, 17.712], [2.006, 2.2, 20.079], [1.521, 8.716, 17.01], [8.048, 5.45, 14.429], [8.547, 6.471, 13.355], [0.894, 2.803, 16.364], [3.669, 5.98, 18.873], [4.692, 12.105, 17.809], [10.516, 5.713, 20.298], [10.378, 1.74, 16.604], [5.859, 10.722, 15.696], [9.384, 4.687, 14.783]]}, "run_times": ["melt and quench of 2 cells with the learned potential PET-MAD, 64 runs (176 atoms): 3,109 to 8,227 s each on 4 vCPUs (AMD EPYC, Intel Xeon).", "r²SCAN relaxation, 126 runs (176 atoms): 161 to 2,006 s each on 16 vCPUs (AMD EPYC, Intel Xeon).", "HSE06 single point, 3 runs (176 atoms): 823 to 1,023 s each on 16 vCPUs (AMD EPYC)."]}